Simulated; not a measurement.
{"step": "H2* + O* → OH* + H*", "face": "tetragonal MoSi₂(110)", "about": "Part of a network of reactions for the thermal atomic layer deposition of MoSi2 on itself. The slab was cut from the crystal at rev-vdW-DF2's lattice (a = 3.215, c = 7.867 Å), and is 6.8 Å thick, with its lowest 50% of atoms held and Mo and Si outermost. In rev-vdW-DF2 its surface energy is 8% above that of the lowest face that was tried, (112), at chemical potentials midway between those of the film's equilibria with its two neighbouring solids. In rev-vdW-DF2's tests of this slab with Cl, CO and an adatom, a finer k-mesh than the energies' moved an energy of adsorption by up to 0.005 eV (0.2%), a wider cell (where the site was the same) by 0.007 eV (0.3%), and more held layers by 0.04 eV (2.1%), where the percentages are of those energies' mean size. The film is taken to be this form of the crystal, though it may grow in another, or be amorphous.", "method": "Plane-wave PAW DFT in our DFT code. rev-vdW-DF2 made the structures and vibrations, from starts that learned potentials proposed, and r²SCAN+rVV10, optB88-vdW and RPBE are single points on those structures. optB88-vdW is close kin to rev-vdW-DF2, so their agreement shows little, and RPBE has no dispersion, so it binds large fragments too weakly. A star marks what is adsorbed. Each fragment is alone in its cell on a clean face, where a film that grows is crowded and rough. Energies are electronic, with no zero-point energy unless they say so. The slab is Mo28Si56, with its lowest 42 atoms held, in a cell of 1.25 nm² by 22.5 Å, with a dipole correction. Its k-mesh is 2×2 shifted for structures and 3×3 for energies, which are extrapolated from a Gaussian smearing of 0.2 eV. Each energy had a search for lower electronic states. rev-vdW-DF2's also tested for a magnet, and the other methods have spin only where it found one. Wavenumbers are with the slab held still, so by the reduced mass the stretch of a bond to one of its atoms is too low, by up to about half where that atom is much the lighter. Reactants and products are each at their lowest found, and apart, from runs that aren't among those timed here. For a metal complex that any cycle doses, a whole silane, H2, O2, O3 and N2O, that is only among the forms in which it lands from the gas. Atoms count as bonded within 1.22 times the sum of their covalent radii plus 0.1 Å, and hollows of different stacking aren't told apart.", "search": "The learned potential PET-MAD began 18 scans and 40 guesses with the bonds half made, and refined the lowest, which it also tried at 24 other places. Another learned potential climbed from 32 copies of the lowest tops. DFT tried 2 of the lowest paths, and a lower one may exist. Moves between sites and conformers are taken to be faster than the step. One calculator jumped between all these structures, which is the likely cause of any warning on its trajectory's energy.", "known_errors": ["Against 15 barriers of small molecules on Ru, Rh, Ir and NiAl, derived from measurements (three are those of functionals that match molecular beams, one of them RPBE), the mean absolute error was 0.41 eV (46% of the mean size) in rev-vdW-DF2, 0.50 (55%) in r²SCAN+rVV10, 0.35 (39%) in optB88-vdW and 0.16 (18%) in RPBE. On average rev-vdW-DF2 put the 7 from the gas 0.56 eV (77%) too low, the 5 splittings on the surface 0.29 eV (31%) too low and the 3 recombinations 0.28 eV (22%) too high. In rev-vdW-DF2, 29 differences between them of over 0.2 eV (0.87 on average) were 58% off, and 86% had the right sign. So rev-vdW-DF2 missed our pass mark (0.2 eV and 25%, with differences under 50% off and 85% right in sign). RPBE met it. Trends between faces are barely tested. No measured case had a halogen, a precursor or a large ligand, or was on Mo or a silicide.", "A random 162 steps were searched again on PET-MAD alone, about three times as hard and from another seed. In rev-vdW-DF2 its top was over 0.1 eV lower (about 14% of a typical barrier) in 24, and that much higher in 11. Only 10 of the lower ones were converged saddles that lead to the products, and those were at most 0.5 eV lower.", "As a test of the program alone, VASP made r²SCAN+rVV10 single points on the same structures for 1099 steps of smaller fragments without spin. Its barriers differed from our DFT code's by a mean 0.004 eV (0.6% of their mean size), and by at most 0.03."], "outcome": "The top is a saddle that was converged on DFT's forces, with a negative curvature along its mode. DFT relaxations from its two sides gave the structures before and after it. Those could stop at 0.05 eV/Å, so either may be a shelf and no true minimum.", "top_above_the_reactants_eV": {"rev-vdW-DF2": 1.05, "r²SCAN+rVV10": 1.11, "optB88-vdW": 1.07, "RPBE": 1.04, "range": "0.07 eV, 7% of their mean size (0.06 eV without RPBE)"}, "reaction_energy_eV": {"rev-vdW-DF2": 0.53, "r²SCAN+rVV10": 0.57, "optB88-vdW": 0.52, "RPBE": 0.48, "range": "0.09 eV, 17% of their mean size (0.05 eV without RPBE)", "signs": "agree"}, "rates": {"about": "By transition-state theory, at kT/h over the highest in free energy of the top and the two sides, with no tunnelling, diffusion or count of equivalent paths. Where two fragments meet, a constant is per site, and is to be multiplied by both coverages. The adsorbate's atoms vibrate harmonically on a rigid slab, with imaginary modes and those under 50 cm⁻¹ raised to that, which understates the entropy of what is loosely bound.", "°C": [200, 300, 400], "forward": {"rev-vdW-DF2_zero_point_change_to_the_top_eV": -0.05, "rev-vdW-DF2_prefactor_over_the_top_at_300_°C_per_s": "2.0e+12", "log10_rate_constant_per_s": {"rev-vdW-DF2": [1.7, 3.5, 4.8], "r²SCAN+rVV10": [1.1, 3.0, 4.4], "optB88-vdW": [1.5, 3.3, 4.7], "RPBE": [1.7, 3.6, 4.8], "range": [0.6, 0.6, 0.4], "range_without_RPBE": [0.6, 0.5, 0.4]}}, "backward": {"rev-vdW-DF2_zero_point_change_to_the_top_eV": -0.11, "rev-vdW-DF2_prefactor_over_the_top_at_300_°C_per_s": "3.0e+12", "log10_rate_constant_per_s": {"rev-vdW-DF2": [8.1, 8.8, 9.4], "r²SCAN+rVV10": [7.9, 8.7, 9.3], "optB88-vdW": [7.8, 8.6, 9.2], "RPBE": [7.6, 8.5, 9.1], "range": [0.5, 0.3, 0.3], "range_without_RPBE": [0.3, 0.2, 0.2]}}}, "in_rev-vdW-DF2": {"apart": {"H2*": "H to 1 Mo (×2)", "O*": "O to 1 Mo and 2 Si", "H*": "H to 1 Mo", "OH*": "O to 1 Mo and 1 Si"}, "along_the_path": {"before": {"eV_against_the_top_on_the_structures_mesh": -1.08, "parting_H1–H2_Å": 0.85, "forming_H2–O3_Å": 2.67, "bonded": "H to 1 Mo (×2); O to 1 Mo and 2 Si"}, "top": {"eV_against_the_top_on_the_structures_mesh": 0.0, "parting_H1–H2_Å": 1.03, "forming_H2–O3_Å": 1.33, "bonded": "H to 1 Mo; O to 1 Mo and 1 Si"}, "after": {"eV_against_the_top_on_the_structures_mesh": -0.63, "parting_H1–H2_Å": 2.46, "forming_H2–O3_Å": 0.98, "bonded": "H to 1 Mo; O to 1 Mo and 1 Si"}}, "at_the_top": {"bonds_to_the_slab_Å": {"H1–Mo(s)": [1.88], "O3–Si(s)": [1.71], "O3–Mo(s)": [2.27]}, "bader_charge_e": -1.34, "bader_charges_e": {"H1": -0.34, "H2": 0.35, "O3": -1.35}, "work_function_eV": {"clean": 4.45, "with_it": 4.63}, "d_band_centre_of_the_bonded_atoms_when_clean_eV": -0.11, "largest_move_of_a_slab_atom_Å": 0.25, "wavenumbers_cm-1": "1311i 231 277 489 590 874 1110 1311 1521", "structure_Å": "H1 0.00 0.00 1.74; H2 0.35 0.96 1.60; O3 1.05 2.07 1.38; Mo(s) -0.12 -0.58 -0.05; Si(s) 1.75 1.31 0.02; Mo(s) 0.75 3.81 -0.04"}}, "run_times": ["a search for a fragment's poses with the learned potential PET-MAD (86 atoms): 296 s on 16 vCPUs (AMD EPYC).", "a search for a step's saddles with the learned potential PET-MAD (87 atoms): 1,591 s on 16 vCPUs (Intel Xeon).", "rev-vdW-DF2 search for a saddle and its ends in our DFT code, with the learned potential PET-MAD choosing the steps (87 atoms): 545 s on 16 vCPUs (AMD EPYC).", "rev-vdW-DF2 relaxation of a slab in our DFT code (84 atoms): 23 s on 16 vCPUs (AMD EPYC).", "rev-vdW-DF2 single point on a slab in our DFT code, with a search for lower electronic states, 3 runs (84 to 87 atoms): 35 to 324 s each on 16 vCPUs (AMD EPYC, Intel Xeon).", "r²SCAN+rVV10 single point on a slab in our DFT code, with a search for lower electronic states, 2 runs (84 to 87 atoms): 251 to 374 s each on 16 vCPUs (Intel Xeon).", "optB88-vdW single point on a slab in our DFT code, with a search for lower electronic states, 2 runs (84 to 87 atoms): 52 to 63 s each on 16 vCPUs (AMD EPYC, Intel Xeon).", "RPBE single point on a slab in our DFT code, with a search for lower electronic states, 2 runs (84 to 87 atoms): 21 to 101 s each on 16 vCPUs (AMD EPYC, Intel Xeon).", "searches for saddles and their ends with a learned potential, and not DFT (87 atoms): 11 s on one shared H100.", "rev-vdW-DF2 force constants of an adsorbate by finite differences in our DFT code (87 atoms): 318 s on 16 vCPUs (AMD EPYC)."]}